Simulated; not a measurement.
{"formula": "NaCoRuCl6", "space_group": "C2", "property": "electric field gradients and quadrupole couplings", "method": {"name": "r²SCAN+U (U = 2.3 eV on Co)", "program": "dft", "known_error": "In our tests on 74 crystals, none a known magnet or with a U, 83 quadrupole couplings lay typically 10% from the measured ones, but small ones can be far off, and in four salts with nearly degenerate d orbitals Fe's Mössbauer splittings were mostly 1.6 to 3 times too large."}, "notes": ["The gradients are for atoms at rest. Vzz is the tensor's principal value of largest size. A coupling is the size of eQVzz/h, for the isotope's tabulated quadrupole moment Q (Stone, IAEA, INDC(NDS)-0833, 2021). A site's number counts its element's sites in the structure's order.", "The gradients are those of the magnetic state, whose order, uneven filling of the orbitals or slight distortion can give a site a gradient or an asymmetry that the structure's symmetry forbids. Where it makes a site's atoms differ, the largest is given. An NQR line leaves out the hyperfine field of that order, which would split it.", "The remaining notes are on the crystal's structure and ground state.", "The crystal's structure is within 0.1 Å of space group P312.", "r²SCAN+U can choose the wrong magnetic order, or give one to a crystal that really has none.", "With a U, an order of the d orbitals can distort a crystal far more than it really does."], "caution": "Some of these results are doubtful; see the notes after them.", "values": {"sites": {"Na": {"Vzz_1e21_V_per_m2": -0.3, "asymmetry": 0.06, "isotope": "23Na", "quadrupole_coupling_size_MHz": 0.757, "highest_NQR_line_MHz": 0.379}, "Co": {"Vzz_1e21_V_per_m2": 8.08, "asymmetry": 0.1, "isotope": "59Co", "quadrupole_coupling_size_MHz": 82.1, "highest_NQR_line_MHz": 17.6}, "Ru": {"Vzz_1e21_V_per_m2": -21.2, "asymmetry": 0.02, "isotope": "101Ru", "quadrupole_coupling_size_MHz": 236, "highest_NQR_line_MHz": 70.8}, "Cl1": {"Vzz_1e21_V_per_m2": -14.4, "asymmetry": 0.83, "Vzz_axis": "at 90° to its shortest bond (to Ru)", "isotope": "35Cl", "quadrupole_coupling_size_MHz": 28.5, "highest_NQR_line_MHz": 15.8}, "Cl2": {"Vzz_1e21_V_per_m2": 12.6, "asymmetry": 0.58, "Vzz_axis": "towards a neighbouring Ru", "isotope": "35Cl", "quadrupole_coupling_size_MHz": 24.9, "highest_NQR_line_MHz": 13.2}, "Cl3": {"Vzz_1e21_V_per_m2": -13.4, "asymmetry": 0.93, "Vzz_axis": "at 89° to its shortest bond (to Ru)", "isotope": "35Cl", "quadrupole_coupling_size_MHz": 26.4, "highest_NQR_line_MHz": 15.0}}}, "structure": {"cell": {"a": 6.244, "b": 10.713, "c": 6.134, "beta": 90.52}, "sites": [["Na", "2a", 0, 0, 0], ["Co", "2b", 0, 0.6714, 0.5], ["Ru", "2b", 0, 0.334, 0.5], ["Cl", "4c", 0.1365, 0.4986, 0.7231], ["Cl", "4c", 0.1713, 0.1863, 0.7215], ["Cl", "4c", 0.1858, 0.8249, 0.7211]], "relaxed_in": "r²SCAN+U (U = 2.3 eV on Co)", "starting_structure": "a calculated one from the Alexandria database"}, "ground_state": {"method": "r²SCAN+U", "program": "dft", "energy_above_hull_meV_per_atom": 14, "magnetic_order": "antiferromagnetic"}, "notes_on_the_results": {"notes": ["By Löwdin's projections, Cl1's p orbital along the axis of Vzz holds 1.98 electrons, and the two across it 1.76 each on average; Cl2's p orbital along the axis of Vzz holds 1.67 electrons, and the two across it 1.89 each on average; Cl3's p orbital along the axis of Vzz holds 1.97 electrons, and the two across it 1.77 each on average. These counts move charge from anions to cations, so they compare only between sites with like neighbours, and to about 0.03 electron. In our tests such counts followed large changes of a gradient, but not always those of about 10%.", "Where the asymmetry is near 1, Vzz's sign and axis say little.", "The remaining notes are on the crystal's structure and ground state.", "The crystal's relaxation began in space group P312 with 9 atoms in the primitive cell, and didn't keep that symmetry.", "The electrons with a U may settle in several states, and this is the lowest that a search found in this cell.", "The crystal has moments on Ru, which has no U, and in our tests on such compounds the gap in r²SCAN+U was typically a third of HSE06's.", "The ground state leaves out spin–orbit coupling, which is strong on Ru, and can change or remove the moments, and with them the order and any gap."]}, "run_times": {"this_property": ["r²SCAN+U single point with electric field gradients (18 atoms, 90 k-points, spin-polarised): 22 s on 16 vCPUs (AMD EPYC).", "r²SCAN+U single point (18 atoms, 90 k-points, spin-polarised): 22 s on 16 vCPUs (AMD EPYC).", "Together these used 12 vCPU-minutes."]}}